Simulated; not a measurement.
{"formula": "EuBi2O4Cl", "space_group": "P4/mmm", "property": "altermagnetism and spin splitting", "method": {"name": "r²SCAN", "program": "dft", "known_error": "Its classing of a given order agreed with a second analysis for all 137 antiferromagnets in our tests, so it is as sure as the calculated order and structure."}, "notes": ["These values belong to the calculated collinear order, which may well not be the real one, and another order would have others.", "In the calculated order, spins are opposed in half of the Eu–Eu pairs at 3.89 Å and in all at 5.50 Å. The real crystal's pattern can be another.", "The values leave out spin–orbit coupling.", "The remaining notes are on the crystal's structure and ground state.", "r²SCAN puts Eu's filled 4f levels too high, which narrows the gap of a compound of divalent Eu or closes it, and its volume can be 5% too small. It also binds trivalent Eu too weakly, by about 0.6 eV for each Eu atom beyond its usual error, in our test against measurement.", "Beside the open 4f shell of trivalent Ce, Eu or Yb, the gap in r²SCAN usually opens at the 4f levels, and was 4 to 8 times too narrow in our tests on five oxides.", "r²SCAN can choose the wrong magnetic order, or give one to a crystal that really has none."], "caution": "The crystal's structure or ground state is in some doubt; see the notes after the results.", "values": {"is_altermagnet": false, "largest_spin_moment_within_a_sphere_μB": 6.0}, "structure": {"cell": {"a": 3.891, "c": 9.032}, "sites": [["Eu", "1a", 0, 0, 0], ["Bi", "2h", 0.5, 0.5, 0.2794], ["O", "4i", 0, 0.5, 0.1583], ["Cl", "1b", 0, 0, 0.5]], "relaxed_in": "r²SCAN", "starting_structure": "a measured one from the Crystallography Open Database"}, "ground_state": {"method": "r²SCAN", "program": "dft", "energy_above_hull_meV_per_atom": 0, "magnetic_order": "antiferromagnetic"}, "notes_on_the_results": {"notes": ["It isn't an altermagnet, since a translation takes one spin's atoms to the other's, which makes the two spins' bands the same at every k-point. None of the orders that were searched is one.", "The remaining notes are on the crystal's structure and ground state.", "Its Eu has a moment of about 6 μB, which marks it as trivalent, or nearly so. The real trivalent ion has no moment in its ground state, since its orbital moment, which is left out here, cancels its spin. r²SCAN also puts its one empty majority-spin 4f level at or just above the Fermi level, which closes any real gap or makes it far too narrow."]}}